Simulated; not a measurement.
{"formula": "KDyS2", "space_group": "R-3m", "property": "point defect", "of": {"defect": "S vacancy"}, "method": {"name": "HSE06 supercell at one k-point, with the atoms held where r²SCAN+rVV10 left them after a search in PBEsol, and corrected for its size", "program": "VASP 6.6.1, with our DFT code for the band gap and the permittivities, and pydefect 0.10.1 for the correction", "known_error": "Seven anion vacancies' levels were 0.5 eV from measured ones on average."}, "notes": ["Charges from +2 to 0 were calculated, in a supercell of 48 atoms whose images lie 11.1 Å apart. There, at one mean-value k-point, away from Γ, VASP relaxed six defect structures with PBEsol, and then, with r²SCAN+rVV10, the best at each charge that the defect held. A relaxation stops, often at its first step in the second functional, once it is predicted to gain under 4 meV more in the first or 8 meV in the second, and that gain is counted. One that runs out of steps may have up to 50 meV left. The size correction (after Kumagai and Oba) uses a static permittivity of 6.9 to 13.2 by axis.", "The remaining notes are on the crystal's structure and ground state.", "Dy is calculated as trivalent, with its 4f electrons held in the core, so their moment and levels are left out. Its PAW file is pslibrary's, regenerated with an added f projector that was set by agreement with VASP.", "The gap in r²SCAN+rVV10 is usually too narrow, but the 4f levels that are left out, above all Pr's and Tb's, can really lie inside a wide gap, and make the real one narrower still."], "caution": "Some of these results are doubtful; see the notes after them.", "structure": {"cell": {"a": 4.016, "c": 21.791}, "sites": [["K", "3a", 0, 0, 0], ["Dy", "3b", 0, 0, 0.5], ["S", "6c", 0, 0, 0.2347]], "relaxed_in": "r²SCAN+rVV10", "starting_structure": "a measured one from the Crystallography Open Database"}, "values": {"host_band_gap_eV": 3.22, "stable_charges": [2, 1, 0], "further_charges_may_be_stable": true, "transition_levels": [{"charges": "+2/+1", "above_valence_band_eV": 1.99, "below_conduction_band_eV": 1.23}, {"charges": "+1/0", "above_valence_band_eV": 2.86, "below_conduction_band_eV": 0.36}]}, "ground_state": {"method": "r²SCAN+rVV10", "program": "our DFT code", "energy_above_hull_meV_per_atom": 0, "magnetic_order_without_4f_moments": "none"}, "notes_on_the_results": {"notes": ["VASP then ran HSE06 on three of the defect's structures and on the perfect cell, with the atoms held. Those are the states that were stable in r²SCAN or might become so, and the hybrid hasn't tested any other charge. The valence-band top is the perfect cell's highest level, moved by r²SCAN's step from its k-point to the true top, and the gap of 3.2 eV is HSE06's by our DFT code. The 4f electrons of Dy are held in the core, so any band edge, level or trapping that they would bring is left out.", "As the Fermi level rises through the gap, the defect's charge goes from +2 to +1, then 0. (+2/+1) lies 1.99 eV above the valence-band top and 1.23 eV below the conduction-band bottom. (+1/0) lies 2.86 eV above the valence-band top and 0.36 eV below the conduction-band bottom. No negative state was found to be stable in the gap.", "Counting from the valence-band top, the study from r²SCAN+rVV10's energies, in the same gap, has (+2/+1) at 1.80 eV; (+1/0) at 2.80 eV.", "At a charge of +2, its 3 nearest Dy (at first 2.75 Å away) move about 0.3 Å outwards, and its 3 nearest K (at first 3.16 Å away) move about 0.15 Å outwards. At a charge of +1, with one unpaired electron and 67% of the atoms' spin on three Dy, its 3 nearest Dy (at first 2.75 Å away) move about 0.1 Å outwards, and its 3 nearest K (at first 3.16 Å away) move by under 0.05 Å on average. At a charge of 0, its 3 nearest Dy (at first 2.75 Å away) move about 0.05 Å inwards, and its 3 nearest K (at first 3.16 Å away) move about 0.05 Å inwards.", "No run was made at a negative charge, since the search stops where PBEsol shows no level of the defect's own for more electrons, so such a state isn't ruled out.", "HSE06 often makes so wide a gap too narrow, by a few tenths of an eV or, in the widest, by over 2 eV, so levels may lie further from one edge or both than is given, and one just inside the true gap may be missed.", "The remaining notes are on the crystal's structure and ground state.", "Learned potentials relaxed some other structures of this formula and put them higher, and DFT didn't calculate them, so one may still be lower."]}, "run_times": {"this_property": ["Our DFT code, r²SCAN single point, 2 runs (4 atoms): 6 s (108 k-points) and 8 s (400 k-points) on 4 vCPUs (AMD EPYC).", "Our DFT code, r²SCAN single point with band energies, 3 runs (4 atoms): from 6 s (108 k-points, bands at 8 k-points) to 8 s (108 k-points, bands at 68 k-points) on 4 vCPUs (AMD EPYC), summing to 20 s.", "Our DFT code, HSE06 single point (4 atoms, 108 k-points): 11 s on 16 vCPUs (AMD EPYC).", "Our DFT code, r²SCAN DFPT Γ-point phonons, permittivity and Born charges with their ground state (4 atoms, 108 k-points, 256-point k-mesh for the field's response in a reduced basis, 400-point k-mesh for the sum of the electric susceptibility): 2.8 min on 4 vCPUs (AMD EPYC).", "pydefect, finite-size charge corrections, 8 runs: 2 to 3 s each on 4 vCPUs (AMD EPYC), summing to 19 s.", "Its runs, timed or not, include those on the perfect crystal, and the semilocal search for the defect's structures."]}}